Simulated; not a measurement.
{"formula": "Na2In2GeSe6", "space_group": "Cc", "property": "the gap and the moments in a hybrid functional", "method": {"name": "a hybrid functional, starting from the crystal as relaxed in r²SCAN+rVV10", "program": "dft", "settings": {"hybrid": "r2SCANh"}, "run_in": "r²SCANh", "as_run": ["The DFT code calculated the crystal as relaxed in r²SCAN+rVV10, with no atom moved, in r²SCANh, which has 10% exact exchange at every range, with the rest of exchange and correlation from r²SCAN."], "in_general": "Bands and any moments are made self-consistent in the hybrid from the ground state's magnetic order, with atoms held and without spin–orbit coupling. The less a crystal screens, the more exact exchange it needs. In our tests against 125 nonmagnetic solids' measured gaps, HSE06 was mostly nearer where PBE0 gave under 5 eV, which averaged 0.5 too wide. PBE0 was nearer above. Beyond 6.5 eV both fell short. The DFT code gives the levels and the moments, and our own scripts find the band edges among them."}, "notes": ["The DFT code calculated the crystal as relaxed in r²SCAN+rVV10, with no atom moved, in r²SCANh, which has 10% exact exchange at every range, with the rest of exchange and correlation from r²SCAN."], "values": {"band_gap_by_r²SCANh_in_eV": 2.41}, "structure": {"cell": {"a": 12.725, "b": 8.096, "c": 12.822, "beta": 108.9}, "sites": [["Na", "4a", 0, 0.0763, 0], ["Na", "4a", 0.2184, 0.3052, 0.67], ["In", "4a", 0.0364, 0.4209, 0.3135], ["In", "4a", 0.3513, 0.0644, 0.0087], ["Ge", "4a", 0.2903, 0.226, 0.2551], ["Se", "4a", 0.0185, 0.2758, 0.4854], ["Se", "4a", 0.2103, 0.0038, 0.8112], ["Se", "4a", 0.213, 0.2578, 0.0636], ["Se", "4a", 0.25, 0.4603, 0.3461], ["Se", "4a", 0.4143, 0.2005, 0.6268], ["Se", "4a", 0.4847, 0.235, 0.2999]], "relaxed_in": "r²SCAN+rVV10", "starting_structure": "a measured one from the Crystallography Open Database"}, "notes_on_the_results": {"notes": ["Band gap (r²SCANh): 2.41 eV, direct, at Γ. The valence bands are as high at a point near k = (0, 0.17, 0), to within 0.01 eV. r²SCAN+rVV10's own gap is 1.82 eV, and its least direct gap is 1.83 eV. Here k is in the reciprocal axes of the conventional cell."]}, "run_times": {"this_calculation": ["r²SCANh single point with band energies (22 atoms, 18 k-points, bands at 5 k-points): 77 s on 32 vCPUs (AMD EPYC)."]}}